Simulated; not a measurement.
{"material": "HfZn₂ on InAs(001)", "family": "metallic compounds on III–V and II–VI semiconductors", "design": {"semiconductor": "InAs", "face": "(001)", "contact": "HfZn2"}, "name": "HfZn₂ on InAs(001)", "semiconductor": "InAs", "semiconductor_face": "(001)", "contact": "HfZn2", "contact_structure": "relaxed from COD 7221109", "contact_space_group": "Fd-3m", "spin": "none, so any magnetic order is left out", "terminating_element": null, "segregated_element": null, "method": "Periodic cells of alternating semiconductor and contact, each with two interfaces and its own orientation of the contact, which takes the strain. The learned potential PET-MAD chose each cell's endings and arrangement. Our DFT code then relaxed all but the semiconductor's middle in r²SCAN (PAW, 480 eV). A barrier joins r²SCAN's Fermi level to the bulk's HSE06 band edges through the electrostatic potential in that middle, with spin–orbit coupling in the valence edge. It and the interface energy are means of the cell's two interfaces. The interface energy is against the bulk semiconductor and the strained contact, whose strain energy is the learned potential's, at the chemical potentials given, which are in the middle of any range that is left free, and against the pure element for any added atoms. That with no reservoir has each cell at the potentials that favour it least, of those that the two crystals allow. A relaxation has settled once its forces are under 0.12 eV/Å and the next step promises under 0.03 eV, or once they are under 0.35 eV/Å and two steps have gained under 0.03 eV.", "check_against_measurements": {"summary": "This method failed its comparison with measurements on such contacts. Against 47 published barriers of cleanly laid contacts on III–V crystals, nearly all pure metals and two on an antimony-covered face, it was 0.30 eV off (root mean square), and 0.19 eV too low on average. The difference between two contacts on one crystal was 0.22 eV off, which is worse than the 0.17 eV of predicting none, though the difference between two semiconductors under one metal did beat that. These compounds, the ordered alloys and interface energies are unchecked. So these values are this method's, and aren't known to be a real contact's.", "properties": {}}, "notes": ["arsenic's chemical potential is against its layers as r²SCAN relaxed them, which lie much further apart than in grey arsenic", "every interface is clean and at 0 K; the search lets the outer 3 to 4 Å of each crystal mix, which for a reactive metal can take up most or all of the contact, as that may be only 11 Å thick", "the search is short and can miss the lowest arrangement, and the barriers have no image lowering or band bending", "the k-mesh is shifted to leave out the zone's centre, so states at a band's very edge aren't sampled; a negative barrier means that the Fermi level lies in the band, and its size is rough", "VASP supplied the band edges' small steps from the k-mesh to the true extrema, and the spin–orbit shift"], "caution": "Some of these results are doubtful; see the notes after them.", "electron_barrier_eV": -0.56, "hole_barrier_eV": 0.81, "hse06_band_gap_eV": 0.25, "interface_energy_J_per_m2": 0.29, "interface_energy_with_no_reservoir_J_per_m2": 0.67, "values_are": "means over the cells", "cells_without_a_result": 0, "barrier_standard_error_eV": 0.1, "barrier_standard_error_is": "from the 0.14 eV by which such a contact's cells usually scatter", "chemical_potentials_against_the_elements_eV": {"In": -0.39, "As": -0.39, "Hf": -0.38, "Zn": -0.19}, "cells": [{"contact_face": "(110)", "contact_strains_percent": [2.7, -3.1], "area_angstrom2": 111.9, "formula": "As55Hf38In48Zn65", "electron_barrier_eV": -0.52, "hole_barrier_eV": 0.77, "interface_energy_J_per_m2": 0.26, "rough_electron_barriers_at_the_semiconductors_upper_and_lower_faces_from_the_field_in_its_middle_eV": [-0.67, -0.38], "k_mesh": [4, 2, 1], "largest_force_eV_per_angstrom": 0.069, "relaxation_settled": true, "thickest_mixed_layer_angstrom": 1.2, "contact_atoms": 103, "contact_atoms_over_3.6_angstrom_from_the_semiconductors": 66, "structure_from_the_learned_potential": {"lattice_angstrom": [[8.638, 0.0, 0.0], [0.0, 12.957, 0.0], [1.641, -2.175, 40.417]], "species": ["Hf", "Hf", "Zn", "Hf", "Hf", "Hf", "Zn", "Hf", "Zn", "Zn", "Zn", "Zn", "Zn", "Zn", "Zn", "Zn", "Zn", "Zn", "Zn", "Zn", "Zn", "Zn", "Zn", "Zn", "Hf", "Hf", "Hf", "Hf", "Hf", "Hf", "As", "As", "As", "As", "As", "As", "As", "Hf", "In", "In", "In", "In", "In", "In", "As", "As", "As", "As", "As", "As", "In", "In", "In", "In", "In", "In", "As", "As", "As", "As", "As", "As", "In", "In", "In", "In", "In", "In", "As", "As", "As", "As", "As", "As", "In", "In", "In", "In", "In", "In", "As", "As", "As", "As", "As", "As", "In", "In", "In", "In", "In", "In", "As", "As", "As", "As", "As", "As", "In", "In", "In", "In", "In", "In", "As", "As", "As", "As", "As", "As", "In", "In", "In", "In", "In", "In", "As", "As", "As", "As", "As", "As", "In", "In", "In", "In", "In", "In", "As", "As", "As", "As", "As", "As", "Hf", "Hf", "Hf", "Hf", "Hf", "Hf", "Hf", "Zn", "Zn", "Zn", "Zn", "Zn", "Zn", "Zn", "Zn", "Zn", "Zn", "Zn", "Zn", "Zn", "Hf", "Hf", "Zn", "Zn", "Zn", "Hf", "Zn", "Hf", "Hf", "Hf", "Zn", "Zn", "Zn", "Zn", "Zn", "Zn", "Zn", "Zn", "Zn", "Zn", "Zn", "Zn", "Hf", "Hf", "Hf", "Hf", "Hf", "Hf", "Zn", "Zn", "Zn", "Zn", "Zn", "Zn", "Zn", "Zn", "Zn", "Zn", "Zn", "Zn", "Hf", "Hf", "Hf", "Hf", "Hf", "Hf", "Zn", "Zn", "Zn", "Zn", "Zn", "Zn"], "cartesian_positions_angstrom": [[1.95, 7.024, -17.4], [1.997, 10.333, -17.385], [6.279, 8.664, -17.37], [4.88, 5.998, -17.343], [7.735, 1.658, -17.307], [7.713, 11.34, -17.308], [0.536, 4.341, -17.332], [4.825, 2.692, -17.292], [3.399, 0.031, -17.303], [7.729, 6.496, -17.307], [4.84, 10.832, -17.289], [1.962, 2.182, -17.263], [2.723, 4.383, -16.153], [7.0, 4.338, -16.128], [8.37, 8.657, -16.139], [5.575, 0.048, -16.102], [1.232, -0.02, -16.103], [4.203, 8.703, -16.055], [1.928, 8.684, -15.195], [3.384, 6.562, -14.985], [4.864, 4.326, -14.866], [7.716, 0.002, -14.808], [6.31, 2.186, -14.802], [0.472, 10.746, -14.79], [0.465, 2.679, -14.712], [6.346, 10.328, -14.679], [0.642, 6.015, -14.638], [3.216, 11.277, -14.599], [6.235, 6.949, -14.598], [3.536, 1.706, -14.475], [2.464, 4.089, -13.671], [5.251, 12.623, -13.614], [7.292, 4.565, -13.603], [1.388, 0.355, -13.573], [8.196, 8.383, -13.497], [4.578, 9.188, -13.256], [4.268, 6.76, -12.671], [2.089, 8.488, -12.518], [5.808, 2.159, -11.861], [6.817, 10.81, -11.713], [2.18, 11.206, -11.598], [1.596, 5.799, -11.553], [2.791, 2.001, -11.428], [6.676, 6.575, -11.324], [6.499, 0.062, -10.155], [6.442, 4.241, -10.068], [2.079, 8.64, -9.964], [6.521, 8.787, -9.907], [2.133, 4.016, -9.799], [2.21, 0.04, -9.77], [8.54, 0.04, -8.446], [4.31, 8.661, -8.44], [4.474, 12.934, -8.39], [4.375, 4.355, -8.388], [8.524, 4.219, -8.391], [8.607, 8.65, -8.315], [4.341, 2.164, -6.893], [4.315, 6.511, -6.896], [4.331, 10.787, -6.878], [-0.02, 2.121, -6.846], [-0.002, 6.426, -6.905], [-0.003, 10.844, -6.884], [6.478, 10.797, -5.344], [6.478, 2.16, -5.344], [6.478, 6.478, -5.344], [2.16, 10.797, -5.344], [2.16, 2.16, -5.344], [2.16, 6.478, -5.344], [6.478, 0.0, -3.818], [6.478, 4.319, -3.818], [6.478, 8.638, -3.818], [2.16, 0.0, -3.818], [2.16, 4.319, -3.818], [2.16, 8.638, -3.818], [0.0, 8.638, -2.29], [0.0, 0.0, -2.29], [0.0, 4.319, -2.29], [4.319, 8.638, -2.29], [4.319, 0.0, -2.29], [4.319, 4.319, -2.29], [0.0, 10.797, -0.764], [0.0, 2.16, -0.764], [0.0, 6.478, -0.764], [4.319, 10.797, -0.764], [4.319, 2.16, -0.764], [4.319, 6.478, -0.764], [2.16, 6.478, 0.764], [2.16, 10.797, 0.764], [2.16, 2.16, 0.764], [6.478, 6.478, 0.764], [6.478, 10.797, 0.764], [6.478, 2.16, 0.764], [2.16, 8.638, 2.29], [2.16, 0.0, 2.29], [2.16, 4.319, 2.29], [6.478, 8.638, 2.29], [6.478, 0.0, 2.29], [6.478, 4.319, 2.29], [4.319, 4.319, 3.818], [4.319, 8.638, 3.818], [4.319, 0.0, 3.818], [0.0, 4.319, 3.818], [0.0, 8.638, 3.818], [0.0, 0.0, 3.818], [4.319, 6.478, 5.344], [4.319, 10.797, 5.344], [4.319, 2.16, 5.344], [0.0, 6.478, 5.344], [0.0, 10.797, 5.344], [0.0, 2.16, 5.344], [6.478, 2.167, 6.828], [6.484, 6.51, 6.871], [6.471, 10.782, 6.872], [2.159, 2.167, 6.884], [2.149, 6.428, 6.83], [2.168, 10.859, 6.829], [2.159, 8.643, 8.261], [6.279, 0.014, 8.374], [6.674, 4.319, 8.375], [2.078, 4.32, 8.477], [2.239, 12.967, 8.476], [6.483, 8.646, 8.505], [8.534, 12.825, 9.636], [4.418, 4.468, 9.639], [4.179, 8.722, 9.933], [0.146, 8.573, 9.94], [0.017, 4.46, 10.243], [4.296, 12.825, 10.245], [8.433, 1.838, 11.563], [4.529, 2.497, 11.565], [5.52, 6.175, 11.587], [7.436, 11.125, 11.59], [2.444, 10.615, 11.638], [1.875, 6.677, 11.638], [6.479, 8.652, 11.949], [6.364, 0.561, 12.763], [6.594, 3.779, 12.761], [3.571, 4.822, 12.79], [0.751, 12.476, 12.79], [3.648, 8.247, 12.809], [0.671, 9.053, 12.815], [2.16, 2.174, 12.834], [7.957, 6.426, 12.862], [5.003, 10.88, 12.866], [0.761, 4.336, 12.973], [3.561, 0.015, 12.976], [5.784, 6.614, 14.109], [7.179, 10.69, 14.112], [4.289, 2.18, 14.173], [0.036, 2.167, 14.174], [2.873, 10.821, 14.173], [1.452, 6.484, 14.171], [5.067, 4.357, 15.304], [7.894, 12.946, 15.306], [5.051, 9.206, 15.313], [7.912, 8.099, 15.315], [6.482, 2.172, 15.344], [3.624, 6.494, 15.368], [0.702, 10.811, 15.372], [7.908, 4.848, 15.366], [2.162, 8.654, 15.382], [5.056, 12.456, 15.373], [2.18, 3.802, 15.384], [2.145, 0.542, 15.384], [-0.012, 2.146, 16.691], [2.867, 10.804, 16.683], [5.766, 6.482, 16.656], [4.34, 2.196, 16.689], [7.2, 10.825, 16.661], [1.461, 6.5, 16.678], [2.165, 2.171, 17.945], [5.042, 10.812, 17.935], [7.926, 6.496, 17.925], [0.727, 4.33, 17.94], [3.599, 0.013, 17.948], [6.482, 8.655, 17.918], [3.622, 4.888, 17.943], [6.484, 0.566, 17.945], [0.722, 9.198, 17.941], [6.484, 3.772, 17.936], [0.708, 12.412, 17.954], [3.606, 8.104, 17.939], [4.33, 2.168, 19.232], [7.201, 10.812, 19.228], [1.447, 6.494, 19.218], [0.005, 2.168, 19.235], [2.882, 10.814, 19.232], [5.772, 6.497, 19.22], [6.488, 2.168, 20.524], [0.721, 10.81, 20.526], [3.611, 6.497, 20.5], [5.053, 4.331, 20.5], [7.917, 0.008, 20.531], [2.16, 8.657, 20.506], [7.927, 4.883, 20.496], [2.169, 0.555, 20.509], [5.054, 9.205, 20.496], [2.159, 3.771, 20.501], [5.04, 12.416, 20.526], [7.922, 8.105, 20.505], [0.02, 2.175, 21.785], [2.894, 10.835, 21.786], [5.776, 6.513, 21.776], [4.321, 2.141, 21.774], [7.191, 10.791, 21.794], [1.435, 6.477, 21.753]]}, "structure_relaxed_in_r2scan": {"lattice_angstrom": [[8.638, 0.0, 0.0], [0.0, 12.957, 0.0], [1.637, -2.169, 40.457]], "species": ["Hf", "Hf", "Zn", "Hf", "Hf", "Hf", "Zn", "Hf", "Zn", "Zn", "Zn", "Zn", "Zn", "Zn", "Zn", "Zn", "Zn", "Zn", "Zn", "Zn", "Zn", "Zn", "Zn", "Zn", "Hf", "Hf", "Hf", "Hf", "Hf", "Hf", "As", "As", "As", "As", "As", "As", "As", "Hf", "In", "In", "In", "In", "In", "In", "As", "As", "As", "As", "As", "As", "In", "In", "In", "In", "In", "In", "As", "As", "As", "As", "As", "As", "In", "In", "In", "In", "In", "In", "As", "As", "As", "As", "As", "As", "In", "In", "In", "In", "In", "In", "As", "As", "As", "As", "As", "As", "In", "In", "In", "In", "In", "In", "As", "As", "As", "As", "As", "As", "In", "In", "In", "In", "In", "In", "As", "As", "As", "As", "As", "As", "In", "In", "In", "In", "In", "In", "As", "As", "As", "As", "As", "As", "In", "In", "In", "In", "In", "In", "As", "As", "As", "As", "As", "As", "Hf", "Hf", "Hf", "Hf", "Hf", "Hf", "Hf", "Zn", "Zn", "Zn", "Zn", "Zn", "Zn", "Zn", "Zn", "Zn", "Zn", "Zn", "Zn", "Zn", "Hf", "Hf", "Zn", "Zn", "Zn", "Hf", "Zn", "Hf", "Hf", "Hf", "Zn", "Zn", "Zn", "Zn", "Zn", "Zn", "Zn", "Zn", "Zn", "Zn", "Zn", "Zn", "Hf", "Hf", "Hf", "Hf", "Hf", "Hf", "Zn", "Zn", "Zn", "Zn", "Zn", "Zn", "Zn", "Zn", "Zn", "Zn", "Zn", "Zn", "Hf", "Hf", "Hf", "Hf", "Hf", "Hf", "Zn", "Zn", "Zn", "Zn", "Zn", "Zn"], "cartesian_positions_angstrom": [[1.979, 7.035, -17.402], [1.991, 10.308, -17.404], [6.29, 8.666, -17.361], [4.883, 6.001, -17.337], [7.718, 1.66, -17.303], [7.724, 11.339, -17.335], [0.534, 4.336, -17.312], [4.817, 2.689, -17.301], [3.399, 0.018, -17.314], [7.732, 6.487, -17.317], [4.846, 10.829, -17.289], [1.959, 2.176, -17.254], [2.722, 4.375, -16.167], [6.993, 4.333, -16.124], [8.38, 8.635, -16.146], [5.561, 0.032, -16.084], [1.241, -0.027, -16.117], [4.201, 8.694, -16.08], [1.941, 8.664, -15.16], [3.414, 6.545, -14.99], [4.85, 4.29, -14.854], [7.714, 0.02, -14.808], [6.299, 2.178, -14.79], [0.456, 10.742, -14.865], [0.451, 2.664, -14.722], [6.345, 10.34, -14.685], [0.674, 6.03, -14.653], [3.192, 11.229, -14.581], [6.245, 6.948, -14.561], [3.516, 1.699, -14.466], [2.434, 4.074, -13.666], [5.196, 12.578, -13.585], [7.354, 4.622, -13.602], [1.38, 0.317, -13.578], [8.204, 8.399, -13.487], [4.584, 9.199, -13.231], [4.232, 6.775, -12.669], [2.077, 8.498, -12.498], [5.842, 2.175, -11.937], [6.935, 10.843, -11.705], [2.139, 11.221, -11.592], [1.542, 5.812, -11.553], [2.863, 2.021, -11.424], [6.631, 6.581, -11.319], [6.49, 0.093, -10.156], [6.458, 4.24, -10.069], [2.084, 8.647, -9.92], [6.508, 8.803, -9.913], [2.134, 4.036, -9.798], [2.195, 0.058, -9.763], [8.53, 0.049, -8.46], [4.308, 8.652, -8.448], [4.467, 12.932, -8.413], [4.384, 4.361, -8.409], [8.531, 4.232, -8.401], [8.595, 8.656, -8.331], [4.337, 2.166, -6.883], [4.316, 6.508, -6.876], [4.331, 10.787, -6.867], [-0.019, 2.128, -6.834], [-0.003, 6.436, -6.885], [-0.007, 10.851, -6.871], [6.478, 10.797, -5.344], [6.478, 2.16, -5.344], [6.478, 6.478, -5.344], [2.16, 10.797, -5.344], [2.16, 2.16, -5.344], [2.16, 6.478, -5.344], [6.478, 0.0, -3.818], [6.478, 4.319, -3.818], [6.478, 8.638, -3.818], [2.16, 0.0, -3.818], [2.16, 4.319, -3.818], [2.16, 8.638, -3.818], [0.0, 8.638, -2.29], [0.0, 0.0, -2.29], [0.0, 4.319, -2.29], [4.319, 8.638, -2.29], [4.319, 0.0, -2.29], [4.319, 4.319, -2.29], [0.0, 10.797, -0.764], [0.0, 2.16, -0.764], [0.0, 6.478, -0.764], [4.319, 10.797, -0.764], [4.319, 2.16, -0.764], [4.319, 6.478, -0.764], [2.16, 6.478, 0.764], [2.16, 10.797, 0.764], [2.16, 2.16, 0.764], [6.478, 6.478, 0.764], [6.478, 10.797, 0.764], [6.478, 2.16, 0.764], [2.16, 8.638, 2.29], [2.16, 0.0, 2.29], [2.16, 4.319, 2.29], [6.478, 8.638, 2.29], [6.478, 0.0, 2.29], [6.478, 4.319, 2.29], [4.319, 4.319, 3.818], [4.319, 8.638, 3.818], [4.319, 0.0, 3.818], [0.0, 4.319, 3.818], [0.0, 8.638, 3.818], [0.0, 0.0, 3.818], [4.319, 6.478, 5.344], [4.319, 10.797, 5.344], [4.319, 2.16, 5.344], [0.0, 6.478, 5.344], [0.0, 10.797, 5.344], [0.0, 2.16, 5.344], [6.478, 2.163, 6.845], [6.483, 6.502, 6.888], [6.474, 10.781, 6.888], [2.159, 2.163, 6.898], [2.149, 6.408, 6.841], [2.17, 10.875, 6.841], [2.161, 8.642, 8.239], [6.316, 0.009, 8.364], [6.637, 4.318, 8.363], [2.014, 4.317, 8.47], [2.303, 12.967, 8.471], [6.48, 8.642, 8.498], [8.584, 12.824, 9.648], [4.368, 4.468, 9.65], [4.154, 8.71, 9.943], [0.169, 8.577, 9.944], [-0.046, 4.465, 10.308], [4.362, 12.824, 10.312], [8.439, 1.81, 11.576], [4.524, 2.528, 11.576], [5.52, 6.175, 11.588], [7.444, 11.121, 11.589], [2.404, 10.645, 11.608], [1.92, 6.651, 11.61], [6.481, 8.65, 11.904], [6.355, 0.568, 12.786], [6.608, 3.771, 12.786], [3.586, 4.828, 12.821], [0.741, 12.47, 12.82], [3.651, 8.238, 12.814], [0.677, 9.059, 12.81], [2.163, 2.172, 12.803], [7.94, 6.436, 12.885], [5.025, 10.864, 12.888], [0.788, 4.344, 12.996], [3.536, -0.001, 12.998], [5.773, 6.612, 14.124], [7.191, 10.69, 14.127], [4.286, 2.163, 14.187], [0.04, 2.179, 14.187], [2.877, 10.8, 14.161], [1.449, 6.5, 14.158], [5.066, 4.349, 15.305], [7.896, 12.948, 15.304], [5.058, 9.187, 15.325], [7.906, 8.118, 15.314], [6.482, 2.169, 15.331], [3.616, 6.482, 15.36], [0.71, 10.818, 15.361], [7.915, 4.861, 15.388], [2.163, 8.65, 15.389], [5.046, 12.44, 15.393], [2.185, 3.776, 15.404], [2.139, 0.562, 15.406], [-0.02, 2.144, 16.707], [2.858, 10.799, 16.696], [5.76, 6.474, 16.675], [4.344, 2.192, 16.707], [7.202, 10.829, 16.678], [1.467, 6.5, 16.689], [2.162, 2.167, 17.961], [5.037, 10.81, 17.942], [7.93, 6.496, 17.927], [0.728, 4.33, 17.949], [3.595, 0.011, 17.959], [6.483, 8.652, 17.933], [3.626, 4.885, 17.963], [6.486, 0.574, 17.962], [0.719, 9.198, 17.963], [6.476, 3.767, 17.948], [0.694, 12.403, 17.97], [3.605, 8.109, 17.956], [4.324, 2.165, 19.255], [7.198, 10.808, 19.248], [1.445, 6.495, 19.238], [0.001, 2.168, 19.26], [2.879, 10.812, 19.249], [5.775, 6.494, 19.24], [6.486, 2.17, 20.56], [0.716, 10.808, 20.563], [3.61, 6.492, 20.522], [5.048, 4.324, 20.532], [7.922, 0.008, 20.561], [2.166, 8.66, 20.532], [7.93, 4.882, 20.502], [2.17, 0.561, 20.531], [5.06, 9.199, 20.5], [2.147, 3.767, 20.509], [5.043, 12.417, 20.538], [7.926, 8.105, 20.511], [0.024, 2.175, 21.819], [2.897, 10.842, 21.808], [5.793, 6.514, 21.789], [4.307, 2.142, 21.8], [7.183, 10.799, 21.827], [1.43, 6.473, 21.77]]}}, {"contact_face": "(111)", "contact_strains_percent": [0.7, -3.1], "area_angstrom2": 111.9, "formula": "As50Hf37In42Zn60", "electron_barrier_eV": -0.59, "hole_barrier_eV": 0.84, "interface_energy_J_per_m2": 0.32, "rough_electron_barriers_at_the_semiconductors_upper_and_lower_faces_from_the_field_in_its_middle_eV": [-0.54, -0.64], "k_mesh": [4, 2, 1], "largest_force_eV_per_angstrom": 0.093, "relaxation_settled": true, "thickest_mixed_layer_angstrom": 0.7, "contact_atoms": 97, "contact_atoms_over_3.6_angstrom_from_the_semiconductors": 61, "structure_from_the_learned_potential": {"lattice_angstrom": [[-8.638, 0.0, 0.0], [-4.319, -12.957, 0.0], [-0.215, -6.036, 36.817]], "species": ["Zn", "Zn", "Zn", "Zn", "Zn", "Zn", "Zn", "Zn", "Zn", "Zn", "Zn", "Zn", "Zn", "Zn", "Zn", "Hf", "Hf", "Hf", "Hf", "Hf", "Zn", "Zn", "Zn", "Zn", "Zn", "Hf", "Hf", "Hf", "Hf", "Hf", "As", "As", "As", "As", "As", "As", "As", "As", "In", "In", "In", "In", "In", "In", "As", "As", "As", "As", "As", "As", "In", "In", "In", "In", "In", "In", "As", "As", "As", "As", "As", "As", "In", "In", "In", "In", "In", "In", "As", "As", "As", "As", "As", "As", "In", "In", "In", "In", "In", "In", "As", "As", "As", "As", "As", "As", "In", "In", "In", "In", "In", "In", "As", "As", "As", "As", "As", "As", "In", "In", "In", "In", "In", "In", "As", "As", "As", "As", "As", "As", "In", "In", "In", "In", "In", "In", "Hf", "Hf", "As", "As", "As", "As", "As", "As", "Hf", "Hf", "Hf", "Hf", "Hf", "Zn", "Zn", "Zn", "Zn", "Zn", "Zn", "Zn", "Zn", "Zn", "Zn", "Zn", "Zn", "Zn", "Zn", "Zn", "Hf", "Hf", "Hf", "Hf", "Hf", "Zn", "Zn", "Zn", "Zn", "Zn", "Hf", "Hf", "Hf", "Hf", "Hf", "Zn", "Zn", "Zn", "Zn", "Zn", "Zn", "Zn", "Zn", "Zn", "Zn", "Zn", "Zn", "Zn", "Zn", "Zn", "Hf", "Hf", "Hf", "Hf", "Hf", "Zn", "Zn", "Zn", "Zn", "Zn", "Hf", "Hf", "Hf", "Hf", "Hf"], "cartesian_positions_angstrom": [[-3.871, -10.805, -14.253], [-8.189, -10.802, -14.254], [-3.863, -8.213, -14.174], [-3.864, -0.431, -14.198], [-8.185, -3.005, -14.174], [-8.184, -5.632, -14.165], [-8.18, -8.204, -14.152], [-3.874, -3.026, -14.141], [-8.182, -0.438, -14.173], [-3.874, -5.611, -14.127], [-6.027, -9.492, -14.145], [-10.347, -12.11, -14.155], [-6.033, -4.319, -14.106], [-1.718, -1.726, -14.118], [-10.354, -6.916, -14.096], [-10.351, -9.526, -12.721], [-6.032, -12.08, -12.733], [-1.715, -4.32, -12.613], [-6.028, -1.71, -12.593], [-6.025, -6.932, -12.576], [-7.609, -4.318, -12.092], [-7.572, -9.633, -12.08], [-11.892, -11.976, -12.082], [-3.297, -1.668, -11.995], [-3.294, -6.972, -11.978], [-4.599, -9.524, -11.526], [-8.913, -12.087, -11.54], [-8.867, -6.979, -11.455], [-8.87, -1.664, -11.467], [-4.578, -4.317, -11.356], [-6.389, -12.789, -10.259], [-10.721, -8.803, -10.252], [-6.685, -2.894, -10.207], [-6.683, -5.73, -10.198], [-2.16, -3.047, -10.184], [-2.159, -5.582, -10.17], [-6.582, -0.168, -10.142], [-6.592, -8.477, -10.141], [-8.703, -4.325, -8.535], [-4.402, -4.329, -8.449], [-4.267, -0.122, -8.481], [-4.279, -8.524, -8.477], [-8.705, -8.662, -8.34], [-4.379, -12.937, -8.344], [-8.647, -6.459, -6.886], [-8.647, -2.187, -6.891], [-4.314, -6.465, -6.86], [-4.313, -2.185, -6.865], [-8.635, -10.876, -6.952], [-4.316, -10.727, -6.95], [-6.478, -10.797, -5.344], [-6.478, -6.478, -5.344], [-10.797, -10.797, -5.344], [-2.16, -6.478, -5.344], [-2.16, -2.16, -5.344], [-6.478, -2.16, -5.344], [-6.478, -8.638, -3.818], [-6.478, -4.319, -3.818], [-10.797, -8.638, -3.818], [-2.16, -4.319, -3.818], [-2.16, 0.0, -3.818], [-6.478, 0.0, -3.818], [0.0, 0.0, -2.29], [-4.319, -8.638, -2.29], [-4.319, 0.0, -2.29], [-8.638, -8.638, -2.29], [-8.638, -4.319, -2.29], [-4.319, -4.319, -2.29], [-4.319, -10.797, -0.764], [-4.319, -6.478, -0.764], [-8.638, -10.797, -0.764], [-8.638, -6.478, -0.764], [-8.638, -2.16, -0.764], [-4.319, -2.16, -0.764], [-6.478, -2.16, 0.764], [-10.797, -10.797, 0.764], [-2.16, -2.16, 0.764], [-6.478, -10.797, 0.764], [-6.478, -6.478, 0.764], [-10.797, -6.478, 0.764], [-6.478, 0.0, 2.29], [-10.797, -8.638, 2.29], [-2.16, 0.0, 2.29], [-6.478, -8.638, 2.29], [-6.478, -4.319, 2.29], [-2.16, -4.319, 2.29], [-4.319, -4.319, 3.818], [-4.319, 0.0, 3.818], [-8.638, -4.319, 3.818], [0.0, 0.0, 3.818], [-4.319, -8.638, 3.818], [-8.638, -8.638, 3.818], [-4.319, -2.16, 5.344], [-8.638, -10.797, 5.344], [-8.638, -2.16, 5.344], [-4.319, -10.797, 5.344], [-4.319, -6.478, 5.344], [-8.638, -6.478, 5.344], [-2.168, -6.475, 6.861], [-2.158, -2.174, 6.904], [-6.486, -6.474, 6.861], [-6.472, -1.969, 6.797], [-10.792, -10.98, 6.798], [-6.477, -10.776, 6.905], [-6.524, -4.168, 8.212], [-10.837, -8.782, 8.212], [-2.081, 0.002, 8.421], [-6.589, 0.002, 8.536], [-6.389, -8.522, 8.584], [-2.074, -4.428, 8.584], [-8.584, -12.942, 9.868], [-8.791, -8.586, 9.798], [-4.478, -4.354, 9.796], [-8.397, -3.423, 9.901], [-4.075, -9.517, 9.902], [-4.437, -12.934, 10.341], [-1.968, -4.92, 11.449], [-6.283, -8.015, 11.452], [-7.884, -5.8, 11.664], [-3.557, -7.138, 11.664], [-7.329, -10.543, 11.903], [-3.016, -2.398, 11.902], [-10.596, -10.531, 12.186], [-6.283, -2.401, 12.182], [-4.698, -10.538, 12.607], [-9.022, -2.388, 12.606], [-9.288, -7.986, 12.592], [-4.968, -4.95, 12.59], [-9.102, -12.94, 12.695], [-9.142, -5.142, 14.049], [-4.824, -7.787, 14.054], [-7.002, -6.484, 14.122], [-2.682, -6.445, 14.118], [-6.976, -9.085, 14.156], [-2.657, -3.842, 14.156], [-4.784, -12.942, 14.273], [-6.945, -11.661, 14.265], [-2.626, -1.264, 14.264], [-9.09, -10.375, 14.354], [-4.772, -2.552, 14.346], [-11.294, -11.71, 14.37], [-6.974, -1.212, 14.365], [-11.342, -9.06, 14.333], [-7.023, -3.865, 14.324], [-9.143, -7.755, 15.691], [-4.824, -5.181, 15.686], [-9.082, -12.945, 15.767], [-4.826, -10.365, 15.765], [-9.143, -2.566, 15.756], [-6.22, -12.94, 16.373], [-10.578, -10.351, 16.388], [-6.252, -7.767, 16.266], [-1.931, -5.173, 16.259], [-6.257, -2.579, 16.375], [-7.674, -10.336, 16.887], [-3.384, -7.748, 16.814], [-7.702, -5.191, 16.806], [-3.354, -2.596, 16.878], [-11.99, -12.943, 16.936], [-5.525, -11.638, 18.467], [-9.85, -9.048, 18.431], [-5.532, -6.47, 18.383], [-9.841, -3.888, 18.4], [-5.517, -1.284, 18.45], [-7.685, -12.941, 18.448], [-12.011, -10.347, 18.463], [-7.692, -7.761, 18.406], [-3.373, -5.176, 18.384], [-7.69, -2.588, 18.436], [-1.205, -1.286, 18.451], [-9.838, -11.644, 18.465], [-5.525, -9.05, 18.426], [-9.853, -6.474, 18.39], [-5.529, -3.887, 18.411], [-7.691, -10.349, 20.033], [-3.373, -7.764, 20.007], [-7.683, -5.19, 19.991], [-3.362, -2.579, 20.02], [-12.011, -12.944, 20.058], [-9.14, -2.576, 20.526], [-9.136, -12.948, 20.566], [-4.819, -10.348, 20.576], [-9.138, -7.762, 20.54], [-4.821, -5.191, 20.506], [-6.245, -12.944, 21.074], [-10.573, -10.352, 21.073], [-6.241, -7.769, 21.05], [-1.924, -5.18, 20.998], [-6.244, -2.592, 21.021]]}, "structure_relaxed_in_r2scan": {"lattice_angstrom": [[-8.638, 0.0, 0.0], [-4.319, -12.957, 0.0], [-0.212, -6.038, 36.85]], "species": ["Zn", "Zn", "Zn", "Zn", "Zn", "Zn", "Zn", "Zn", "Zn", "Zn", "Zn", "Zn", "Zn", "Zn", "Zn", "Hf", "Hf", "Hf", "Hf", "Hf", "Zn", "Zn", "Zn", "Zn", "Zn", "Hf", "Hf", "Hf", "Hf", "Hf", "As", "As", "As", "As", "As", "As", "As", "As", "In", "In", "In", "In", "In", "In", "As", "As", "As", "As", "As", "As", "In", "In", "In", "In", "In", "In", "As", "As", "As", "As", "As", "As", "In", "In", "In", "In", "In", "In", "As", "As", "As", "As", "As", "As", "In", "In", "In", "In", "In", "In", "As", "As", "As", "As", "As", "As", "In", "In", "In", "In", "In", "In", "As", "As", "As", "As", "As", "As", "In", "In", "In", "In", "In", "In", "As", "As", "As", "As", "As", "As", "In", "In", "In", "In", "In", "In", "Hf", "Hf", "As", "As", "As", "As", "As", "As", "Hf", "Hf", "Hf", "Hf", "Hf", "Zn", "Zn", "Zn", "Zn", "Zn", "Zn", "Zn", "Zn", "Zn", "Zn", "Zn", "Zn", "Zn", "Zn", "Zn", "Hf", "Hf", "Hf", "Hf", "Hf", "Zn", "Zn", "Zn", "Zn", "Zn", "Hf", "Hf", "Hf", "Hf", "Hf", "Zn", "Zn", "Zn", "Zn", "Zn", "Zn", "Zn", "Zn", "Zn", "Zn", "Zn", "Zn", "Zn", "Zn", "Zn", "Hf", "Hf", "Hf", "Hf", "Hf", "Zn", "Zn", "Zn", "Zn", "Zn", "Hf", "Hf", "Hf", "Hf", "Hf"], "cartesian_positions_angstrom": [[-3.88, -10.803, -14.271], [-8.197, -10.802, -14.266], [-3.88, -8.219, -14.182], [-3.88, -0.427, -14.207], [-8.19, -3.01, -14.176], [-8.193, -5.625, -14.164], [-8.192, -8.199, -14.163], [-3.881, -3.024, -14.143], [-8.184, -0.443, -14.18], [-3.881, -5.61, -14.133], [-6.029, -9.489, -14.142], [-10.348, -12.11, -14.158], [-6.039, -4.322, -14.094], [-1.721, -1.733, -14.122], [-10.362, -6.91, -14.104], [-10.375, -9.52, -12.744], [-6.049, -12.086, -12.768], [-1.727, -4.318, -12.642], [-6.064, -1.727, -12.588], [-6.064, -6.918, -12.574], [-7.614, -4.313, -12.06], [-7.586, -9.634, -12.112], [-11.903, -11.962, -12.119], [-3.321, -1.663, -12.018], [-3.324, -6.974, -12.004], [-4.607, -9.518, -11.479], [-8.916, -12.084, -11.498], [-8.906, -6.97, -11.447], [-8.903, -1.654, -11.448], [-4.579, -4.314, -11.33], [-6.243, -12.566, -10.265], [-10.571, -8.992, -10.253], [-6.644, -2.863, -10.169], [-6.639, -5.765, -10.166], [-2.186, -3.025, -10.214], [-2.179, -5.598, -10.206], [-6.67, -0.144, -10.184], [-6.674, -8.484, -10.18], [-8.692, -4.322, -8.596], [-4.381, -4.32, -8.404], [-4.221, -0.082, -8.576], [-4.23, -8.565, -8.565], [-8.677, -8.654, -8.292], [-4.359, -12.947, -8.299], [-8.648, -6.425, -6.874], [-8.648, -2.215, -6.876], [-4.317, -6.508, -6.872], [-4.316, -2.133, -6.872], [-8.628, -10.888, -6.903], [-4.309, -10.717, -6.901], [-6.478, -10.797, -5.344], [-6.478, -6.478, -5.344], [-10.797, -10.797, -5.344], [-2.16, -6.478, -5.344], [-2.16, -2.16, -5.344], [-6.478, -2.16, -5.344], [-6.478, -8.638, -3.818], [-6.478, -4.319, -3.818], [-10.797, -8.638, -3.818], [-2.16, -4.319, -3.818], [-2.16, 0.0, -3.818], [-6.478, 0.0, -3.818], [0.0, 0.0, -2.29], [-4.319, -8.638, -2.29], [-4.319, 0.0, -2.29], [-8.638, -8.638, -2.29], [-8.638, -4.319, -2.29], [-4.319, -4.319, -2.29], [-4.319, -10.797, -0.764], [-4.319, -6.478, -0.764], [-8.638, -10.797, -0.764], [-8.638, -6.478, -0.764], [-8.638, -2.16, -0.764], [-4.319, -2.16, -0.764], [-6.478, -2.16, 0.764], [-10.797, -10.797, 0.764], [-2.16, -2.16, 0.764], [-6.478, -10.797, 0.764], [-6.478, -6.478, 0.764], [-10.797, -6.478, 0.764], [-6.478, 0.0, 2.29], [-10.797, -8.638, 2.29], [-2.16, 0.0, 2.29], [-6.478, -8.638, 2.29], [-6.478, -4.319, 2.29], [-2.16, -4.319, 2.29], [-4.319, -4.319, 3.818], [-4.319, 0.0, 3.818], [-8.638, -4.319, 3.818], [0.0, 0.0, 3.818], [-4.319, -8.638, 3.818], [-8.638, -8.638, 3.818], [-4.319, -2.16, 5.344], [-8.638, -10.797, 5.344], [-8.638, -2.16, 5.344], [-4.319, -10.797, 5.344], [-4.319, -6.478, 5.344], [-8.638, -6.478, 5.344], [-2.17, -6.464, 6.886], [-2.158, -2.161, 6.934], [-6.49, -6.491, 6.886], [-6.471, -1.99, 6.802], [-10.791, -10.962, 6.803], [-6.478, -10.794, 6.934], [-6.524, -4.186, 8.213], [-10.839, -8.768, 8.215], [-2.135, 0.002, 8.454], [-6.662, 0.002, 8.479], [-6.366, -8.561, 8.552], [-2.044, -4.393, 8.551], [-8.701, -12.95, 9.837], [-8.774, -8.58, 9.781], [-4.455, -4.372, 9.773], [-8.319, -3.397, 9.969], [-4.009, -9.547, 9.962], [-4.478, -12.94, 10.353], [-1.883, -4.91, 11.451], [-6.201, -8.026, 11.458], [-7.829, -5.88, 11.664], [-3.517, -7.05, 11.654], [-7.339, -10.496, 11.946], [-3.027, -2.444, 11.945], [-10.624, -10.583, 12.177], [-6.311, -2.343, 12.173], [-4.706, -10.655, 12.612], [-9.027, -2.272, 12.609], [-9.264, -8.023, 12.578], [-4.947, -4.904, 12.574], [-9.085, -12.936, 12.678], [-9.142, -5.172, 14.048], [-4.825, -7.76, 14.057], [-6.991, -6.485, 14.13], [-2.671, -6.45, 14.12], [-6.957, -9.069, 14.169], [-2.639, -3.864, 14.166], [-4.786, -12.943, 14.308], [-6.938, -11.653, 14.29], [-2.619, -1.274, 14.285], [-9.079, -10.368, 14.348], [-4.76, -2.56, 14.34], [-11.283, -11.714, 14.391], [-6.964, -1.215, 14.382], [-11.361, -9.056, 14.327], [-7.038, -3.875, 14.324], [-9.137, -7.747, 15.689], [-4.81, -5.185, 15.682], [-9.054, -12.943, 15.763], [-4.828, -10.363, 15.781], [-9.145, -2.567, 15.77], [-6.213, -12.942, 16.388], [-10.572, -10.334, 16.39], [-6.252, -7.762, 16.278], [-1.929, -5.18, 16.268], [-6.248, -2.594, 16.379], [-7.678, -10.329, 16.908], [-3.392, -7.744, 16.83], [-7.705, -5.2, 16.819], [-3.346, -2.602, 16.898], [-11.98, -12.937, 16.934], [-5.528, -11.639, 18.487], [-9.858, -9.044, 18.456], [-5.534, -6.472, 18.396], [-9.84, -3.892, 18.411], [-5.518, -1.283, 18.455], [-7.687, -12.94, 18.456], [-12.013, -10.345, 18.476], [-7.692, -7.759, 18.414], [-3.369, -5.18, 18.39], [-7.69, -2.59, 18.441], [-1.203, -1.281, 18.465], [-9.845, -11.647, 18.476], [-5.53, -9.048, 18.439], [-9.853, -6.479, 18.392], [-5.529, -3.891, 18.431], [-7.709, -10.346, 20.082], [-3.367, -7.76, 20.054], [-7.675, -5.186, 20.03], [-3.363, -2.576, 20.064], [-12.005, -12.942, 20.097], [-9.142, -2.576, 20.539], [-9.137, -12.95, 20.586], [-4.828, -10.346, 20.599], [-9.134, -7.758, 20.558], [-4.814, -5.192, 20.52], [-6.24, -12.936, 21.09], [-10.582, -10.354, 21.089], [-6.234, -7.777, 21.056], [-1.919, -5.18, 20.997], [-6.246, -2.588, 21.035]]}}], "notes_on_the_results": {"notes": ["in cells 1 and 2 the two interfaces together are rich in the semiconductor's anions, as the search could choose among a face's endings and add atoms; a real contact with fewer to draw on could have another barrier", "at electron barriers under 0.11 eV the Fermi level is inside r²SCAN's own conduction band, whose electrons may hold the barrier up", "the search could add or remove atoms at the chemical potentials given, as if from a reservoir, and the interface energy includes what that gained; had the two crystals been their only source, with pure elements left over, the same cells would give 0.67 J/m², or less if those elements reacted in turn"]}, "run_times": ["structure search with the learned potential PET-MAD, 3 runs (167 to 206 atoms): 932 to 1,373 s each on 16 vCPUs (AMD EPYC).", "r²SCAN relaxation in our DFT code, 2 runs (189 to 206 atoms): 295 to 313 s each on 60 vCPUs (Intel Xeon).", "r²SCAN single point in our DFT code (206 atoms): 701 s on 60 vCPUs (AMD EPYC).", "r²SCAN single point in our DFT code (189 atoms): 296 s on 60 vCPUs (Intel Xeon)."]}